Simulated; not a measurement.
{"formula": "Ba2InSbSe5", "space_group": "Cmc2_1", "property": "point defect", "of": {"defect": "Tm on Sb's site"}, "method": {"name": "r²SCAN+rVV10 supercell at one k-point, searched from several starting structures in PBEsol, corrected for its size, and set against HSE06's band edges, with the 4f electrons of Tm held in the core, as many as Tm³⁺ has", "program": "VASP 6.6.1, with our DFT code for the band edges and the permittivity, and pydefect 0.10.1 for the correction", "known_error": "This sort of defect wasn't checked systematically, but donors' levels deeper than 0.1 eV were 0.4 eV from measured ones on average, and anion vacancies' 0.6 eV; any level at which the 4f shell of Tm gains or loses an electron is missing, and so is any charge that needs one; formation energies were 0.5 eV off for Schottky and Frenkel pairs, nearly all in halides, and a like calculation of neutral oxygen vacancies was 0.8 eV off."}, "notes": ["The competing phases have Tm only as trivalent, so a real phase with another valence could raise the defect's least cost.", "The 4f electrons of Tm are held in the core, so any band edge, level or trapping that they would bring is left out.", "An electron that might trap itself beside it wasn't sought. Only the nearest neighbours are listed, so longer bonds may be left out.", "The remaining notes are on the crystal's structure and ground state.", "Without spin–orbit coupling, a narrow gap in r²SCAN+rVV10 of a compound of Sb, Te, Hg or Tl can be too wide as well as too narrow."], "caution": "Some of these results are doubtful; see the notes after them.", "structure": {"cell": {"a": 4.304, "b": 19.022, "c": 13.157}, "sites": [["Ba", "4a", 0, 0.1134, 0], ["Ba", "4a", 0, 0.1297, 0.3788], ["In", "4a", 0, 0.4393, 0.2418], ["Sb", "4a", 0, 0.218, 0.6658], ["Se", "4a", 0, 0.0439, 0.6306], ["Se", "4a", 0, 0.2836, 0.0252], ["Se", "4a", 0, 0.3104, 0.3213], ["Se", "4a", 0, 0.3545, 0.687], ["Se", "4a", 0, 0.4963, 0.9121]], "relaxed_in": "r²SCAN+rVV10", "starting_structure": "a measured one from the Crystallography Open Database"}, "values": {"host_band_gap_eV": 1.48, "stable_charges": [0], "transition_levels": [], "formation_energy_with_fermi_level_at_valence_band_top_eV": {"+2": 0.65, "0": -0.04}, "formation_energy_with_fermi_level_in_mid_gap_eV": -0.04, "growth_for_these_energies": {"favours_the_defect": "most", "chemical_potentials_from_elements_at_0_K_eV": {"Tm": -5.49, "Sb": -0.8}, "in_equilibrium_with": ["solid BaSe from the Materials Project", "solid Ba₂In₂Se₅ from the Materials Project", "solid BaTm₂Se₄ from the Materials Project"]}}, "ground_state": {"method": "r²SCAN+rVV10", "program": "our DFT code", "energy_above_hull_meV_per_atom": 0, "magnetic_order": "none"}, "notes_on_the_results": {"notes": ["By its imaginary polar vibration the perfect crystal would distort at 0 K, and these numbers are for the undistorted form.", "Charges from +2 to −2 were calculated, in a supercell of 54 atoms whose images lie 11.5 Å apart. There, at one mean-value k-point, away from Γ, VASP relaxed 16 defect structures with PBEsol, and then, with r²SCAN+rVV10, the best at each charge that the defect held. A relaxation stops, often at its first step in the second functional, once it is predicted to gain under 4 meV more in the first or 8 meV in the second, and that gain is counted. One that runs out of steps may have up to 50 meV left. The size correction (after Kumagai and Oba) uses a static permittivity taken as 15 to over 200 by axis. In our DFT code's perturbation theory with r²SCAN a polar vibration is imaginary, at 38i cm⁻¹, so the crystal has no static permittivity of its own, and that vibration is taken as real and very soft.", "Aligned by the mean electrostatic potential, HSE06's valence-band top lies 0.19 eV below r²SCAN+rVV10's, and its conduction-band bottom 0.18 eV above r²SCAN+rVV10's, whose gap is 1.10 eV with the supercell's settings. These values leave out spin–orbit coupling, which narrows the ground state's gap by 0.03 eV. Unless it is said below, a deep level stays put while those edges move, so its depth changes by that edge's shift.", "The defect is neutral at every Fermi level, with no level in the gap. No positive state was found to be stable in the gap (though the crossing (+2/0) lies only 0.34 eV inside the valence band).", "At a charge of 0, it has 6 Se at 2.70 to 3.07 Å, where Sb had 5 Se at 2.61 to 3.02 Å.", "At a charge of +2 it or the atoms near it can rearrange, but the best such structure that was found misses being stable by 0.68 eV where it comes nearest: it has 6 Se at 2.70 to 2.88 Å, where Sb had 5 Se at 2.61 to 3.02 Å, and lies 0.7 Å off the site, and 2 Se atoms have moved 0.7 to 0.9 Å off their sites, and two Se have formed a bond of 2.42 Å.", "When neutral it costs about nothing, so it mixes freely with the host."]}, "run_times": {"this_property": ["Our DFT code, r²SCAN single point, 2 runs (18 atoms): 50 s (20 k-points) and 2.4 min (80 k-points) on 4 vCPUs (Intel Xeon).", "Our DFT code, r²SCAN single point with band energies, 2 runs (18 atoms, 20 k-points): 12 s (bands at 21 k-points) and 18 s (bands at 49 k-points) on 16 vCPUs (AMD EPYC).", "Our DFT code, r²SCAN single point with band energies (18 atoms, 20 k-points, bands at 17 k-points): 2.0 min on 4 vCPUs (Intel Xeon).", "Our DFT code, HSE06 single point with band energies (18 atoms, 40 k-points, bands at 2 k-points): 6.8 min on 32 vCPUs (AMD EPYC).", "Our DFT code, r²SCAN single point with band energies (18 atoms, 60 k-points, bands at 4 k-points): 43 s on 4 vCPUs (AMD EPYC).", "Our DFT code, r²SCAN DFPT Γ-point phonons, permittivity and Born charges with their ground state (18 atoms, 40 k-points, further k-points of its own for the field's response): 3.2 min on 16 vCPUs (AMD EPYC).", "Our DFT code, r²SCAN DFPT Γ-point phonons with their ground state (18 atoms, 120 k-points): 3.2 min on 16 vCPUs (AMD EPYC).", "pydefect, finite-size charge corrections, 18 runs: 3 to 11 s each on 4 vCPUs (Intel Xeon), summing to 76 s.", "Its runs, timed or not, include those on the perfect crystal, and any on an element, but not those behind its hull of competing phases."]}}